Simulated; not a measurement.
{"formula": "AgGaSe2", "space_group": "I-42d", "property": "band gap under pressure", "method": {"name": "r²SCAN+rVV10, from cells of slightly less and more volume with the shape and atoms relaxed, at 0 K", "program": "dft", "known_error": "In our tests of r²SCAN on nine mostly stiff crystals without moments, the gap's dE/d ln V was on average 1.0 eV from the measured one and its dE/dP 7 meV per GPa, though a soft crystal's error per GPa can be many times that."}, "notes": ["The remaining notes are on the crystal's structure and ground state.", "r²SCAN+rVV10 puts Cu's and Ag's filled d levels too high, so such a compound's gap is typically 0.6 to 1.1 eV too narrow, and can close."], "values": {"gap_slope_with_pressure_meV_per_GPa": 47.0, "gap_slope_with_log_volume_eV": -2.85, "least_direct_gap_slope_with_log_volume_eV": -2.85, "hydrostatic_bulk_modulus_GPa": 60.7}, "measured": ["Measured: bulk modulus 65 GPa (chalcopyrite).", "Measured: bulk modulus 54.8 GPa (chalcopyrite).", "Measured: bulk modulus 59.8 GPa (chalcopyrite).", "Measured: pressure slope of the gap 53 meV/GPa (chalcopyrite, 300 K)."], "structure": {"cell": {"a": 5.989, "c": 10.916}, "sites": [["Ag", "4a", 0, 0, 0], ["Ga", "4b", 0, 0, 0.5], ["Se", "8d", 0.2813, 0.25, 0.125]], "relaxed_in": "r²SCAN+rVV10", "starting_structure": "a calculated one from the Open Quantum Materials Database"}, "ground_state": {"method": "r²SCAN+rVV10", "program": "dft", "energy_above_hull_meV_per_atom": 0, "band_gap_eV": 0.84, "magnetic_order": "none"}, "notes_on_the_results": {"notes": ["With 2% less and more volume (steps of 0.02 in ln V), and the shape and atoms relaxed, the pressure changes by +1.27 and −1.16 GPa, which is a bulk modulus of 60.7 GPa. Each 1% of volume changes a by 0.26% and c by 0.48%.", "The r²SCAN+rVV10 gap changes by +58 meV when squeezed and by −56 meV when stretched, so dE/d ln V is −2.85 eV and dE/dP is 47.0 meV per GPa.", "The gap stays direct, so the least direct gap has nearly the same slope.", "The remaining notes are on the crystal's structure and ground state.", "The crystal's relaxation began in space group Cc with 8 atoms in the primitive cell, and ended within 0.03 Å of the higher symmetry of space group I-42d.", "An estimate puts this formula's other structure higher. It rests on a stored DFT result in the DFT code's r²SCAN+rVV10."]}, "run_times": {"this_property": ["r²SCAN+rVV10 relaxation in a fixed cell, 9 runs (8 atoms, 200 k-points): from 9 s (1 step) to 42 s (6 steps) on 16 vCPUs (AMD EPYC), summing to 2.5 min.", "r²SCAN+rVV10 single point with band energies, 3 runs (8 atoms, bands at 73 k-points): from 8 s (120 k-points) to 10 s (5×5×5 k-mesh) on 16 vCPUs (AMD EPYC), summing to 26 s.", "Together these used 47 vCPU-minutes."]}}